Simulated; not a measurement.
{"reaction": "[Au(H₂O)₂]⁺ + C₂H₃N₃ ⇌ [Au(C₂H₃N₃)(H₂O)]⁺ + H₂O", "what": "Binding of C₂H₃N₃, to give Au(I) with 1 × 1,2,4-triazole, at a net charge of +1", "ligand": {"name": "1,2,4-triazole", "as_a_neutral_molecule": "C₂H₃N₃", "SMILES_without_its_movable_protons,_and_with_its_donors_numbered": "c1[n:3]c[n-:1][n:2]1"}, "about": "An equilibrium in water at 25 °C and infinite dilution, of the sort that decides what wet etches, cleans and polishes dissolve and keep in solution. A complex here has one central atom, and is given in its lowest form found, with whatever number of bound waters that has. Ions and ligands are crossed to fill series, so many of these species would really precipitate, polymerise or react further, or form too slowly to be seen, and none of that is considered.", "series": ["Binding of C₂H₃N₃, to give M(I) with 1 × 1,2,4-triazole, at a net charge of +1", "Binding of L, with a charge of 0, to give Au(I) with 1 × L, at a net charge of +1", "Binding of C₂H₃N₃, to give Au(I) with n × 1,2,4-triazole, at a net charge of +1"], "method": {"solvent": "There are two models of the water, both inside a continuum. The fuller one gives each solute 12 explicit outer waters, beyond any that are bound to its centre. The other has no outer waters. The continuum has no hydrogen bonds, and hydrates small or highly charged ions too weakly, so without outer waters a reaction that neutralises charge is often too favourable by many powers of ten.", "structures": "The learned potential OrbMol-v2, with a cheap continuum and corrections from DFT, searched the number of bound waters, the donors, the protons' places, the shape and the conformation. The lowest forms were then relaxed in B3LYP-D4 by PySCF, in C-PCM water with SMD's radii, with def2-SVP on H to F, def2-TZVP on heavier atoms (less the main groups' f functions), and diffuse functions on N, chalcogens and halogens. They were ranked by their free energy in ωB97M-V, the main method, less 8 kJ/mol for each bound water, which is our estimate of its gain from outer waters. The lowest was given outer waters, as were any close second and any likely form with one or two more bound waters, which may last only among outer ones. The lowest of those was then taken, by that method and the potential's vibrations, or by DFT's own where those were in doubt. It's used in every method. The model with no outer waters uses the form from which that cluster was begun, which needn't be its own lowest. Except under its clusters, a species is described below as it is with no outer waters.", "outer_waters": "The learned potential searched about 250 arrangements of the outer waters on that form, and B3LYP-D4 relaxed the whole of the likeliest cluster in which the solute keeps its protons and ligands. Its vibrations are from one-sided differences of DFT's forces, less the potential's estimate of their anharmonic error. A solute X has the chemical potential of X(H₂O)₁₂, less that of (H₂O)₁₂ at a twelfth of the liquid's concentration. One minimum so stands for the liquid's many arrangements. Bound waters may come off as it relaxes, which leaves more than 12 outer ones, and those further ones are subtracted at water's own chemical potential. The solute's conformation isn't searched again among the waters, so it may keep an inner hydrogen bond that they would really open. A free ligand, or an ion with only water's ligands, usually has the mean of two or three independent searches. Any CCSD(T) value with outer waters is ωB97M-V's, plus what CCSD(T) changes in the reaction without them, in which each proton is for this counted as H₃O⁺ less H₂O. There is none if a species has another form among the waters.", "free_energies": "All methods share the terms for nuclear motion: a rigid rotor with B3LYP-D4's unscaled harmonic vibrations, from differences of its forces, with Grimme's free-rotor entropy for modes under about 100 cm⁻¹. Small imaginary wavenumbers, which waters' nearly free turns often give, count as real. The terms include the spin's multiplicity and the symmetry number, which for a complex and its clusters is that of its donors on the nearest ideal polyhedron, halved if it's chiral and its ligand isn't. A linear complex has the whole molecule's, if that is larger. Other forms, conformers and orbital degeneracy aren't counted. Solutes are at 1 mol/L, and water is the pure liquid.", "energies": "Final energies are single points by PySCF, in the def2-TZVPD basis with density fitting, in SMD's continuum of water at 25 °C, with SMD18's radii for Br and I and at least 2 Å for each metal. Elements past Kr have def2's scalar-relativistic core potentials, and there is no other relativity, no spin–orbit coupling and no counterpoise correction. The second continuum is C-PCM, with 1.2 times the van der Waals radii (1.32 Å for H, and at least 2.4 Å for metals) and no surface tensions. The values in a vacuum are on the same structures. There most ions with two or more negative charges don't bind their last electrons, which only the basis holds in. CCSD(T) is a composite estimate of its basis limit in a vacuum, with ωB97M-V's solvation energy added: Hartree–Fock in quadruple zeta, MP2's correlation extrapolated from triple and quadruple zeta (both by PySCF), and Psi4's DLPNO-CCSD(T) less its local MP2 in triple zeta, with its normal cut-offs, but for a tight one on pairs and looser ones on triples. The bases are jun-cc-pV(n+d)Z for H, B to F and Al to Cl, cc-pwCVnZ for the d block, and aug-cc-pwCVnZ less its highest diffuse shell for the heavier p block, with core potentials from Cu on. The d block's outer cores and the heavier p block's d shells are correlated, and other cores are frozen. On 14 small reactions of ours, the local approximation was 0.014 eV (0.6% of their mean size) from canonical CCSD(T) on average, and at most 0.04 eV (3%), and bound every complex a little too weakly.", "water": "With outer waters, a water molecule's chemical potential is the step from (H₂O)₁₂ to (H₂O)₁₃, by the means of about 16 searches of each. Without them, it's that of one molecule in the continuum, at 55.34 mol/L.", "properties": "Charges, spins and Wiberg's bond orders are of ωB97M-V's orbitals in SMD, in intrinsic atomic orbitals that are built on the free atoms' Hartree–Fock orbitals. The frontier levels are that calculation's too, where the lowest empty one is often a diffuse state, and the dipole is about the centre of mass.", "tests": "Of 464 species that were searched again with twice the starts, 13 came out over 14 kJ/mol lower with outer waters, which is 2.5 powers of ten in a constant, and 13 as much higher. The largest fall was 25 kJ/mol. Of 925 searches of outer waters on ions that had several, 1 ended over 25 kJ/mol above their middle one, or the lower of two. Such a stray is left out, but wouldn't be noticed in a complex with a ligand, which nearly always has only one. In 189 reactions with no outer waters, ωB97M-V/def2-QZVPPD was 2.9 kJ/mol from the main method on average (4.2% of their free energies' mean size). In 189 reactions with no outer waters, ωB97M-V by Psi4 was 0.9 kJ/mol from the main method on average (1.3% of their free energies' mean size).", "runs": "The runs below include those on rival forms, whose warnings needn't apply to the forms that are used."}, "results": [{"model": "with 12 outer waters", "equation": "[Au(H₂O)₂]⁺ + C₂H₃N₃ ⇌ [Au(C₂H₃N₃)(H₂O)]⁺ + H₂O", "known_error": "Against 553 binding constants that were measured, or follow from measured constants, ωB97M-V's values with 12 outer waters were 2.5 powers of ten off on average (50% of their mean size), with a mean error of +1.8. The other methods' average misses were: PBE0-D3(BJ) 3.3, r²SCAN-D4 2.9, CCSD(T) 2.5 (on 131). Between like-charged cases that differ only in the ion or the ligand, the 2741 changes were off by 67% of their measured mean size, and 92% of the 1754 of a power of ten or more had the right sign. Within one oxidation state, the 2708 changes were off by 67% of their measured mean size, and 92% of the 1736 of a power of ten or more had the right sign. The check of ωB97M-V, whose marks were 2 powers of ten, 50% and 85%, was missed. For the 270 with a ligand that we class, like this one, as binding by one donor, the mean error was +0.3, with a standard deviation of 1.9. For the 8 with this case's charges, the mean error was +0.3, with a standard deviation of 1.5. Too few have this ion or this ligand to give an error for those.", "scatter": "Independent searches of one solute's outer waters scatter by about 6 kJ/mol, which here is a standard deviation of about 1.3 in the value.", "log₁₀ K of binding": {"ωB97M-V": 8.0, "PBE0-D3(BJ)": 8.0, "r²SCAN-D4": 7.6, "CCSD(T)": 9.6}, "agreement": "The 4 methods agree in sign, and span 2.0, or 25% of ωB97M-V's value. They share the structures and the model of the water, whose errors aren't in that spread."}, {"model": "with no outer waters", "equation": "[Au(H₂O)₂]⁺ + C₂H₃N₃ ⇌ [Au(C₂H₃N₃)(H₂O)]⁺ + H₂O", "known_error": "Against 553 binding constants that were measured, or follow from measured constants, ωB97M-V's values with no outer waters were 9.3 powers of ten off on average (185% of their mean size), with a mean error of +9.3. The other methods' average misses were: PBE0-D3(BJ) 10.0, r²SCAN-D4 10.1, LC-ωPBE-D3(BJ) 10.4, CCSD(T) 9.1 (on 188). Between like-charged cases that differ only in the ion or the ligand, the 2741 changes were off by 121% of their measured mean size, and 93% of the 1754 of a power of ten or more had the right sign. Within one oxidation state, the 2708 changes were off by 120% of their measured mean size, and 93% of the 1736 of a power of ten or more had the right sign. The check of ωB97M-V, whose marks were 2 powers of ten, 50% and 85%, was missed. For the 270 with a ligand that we class, like this one, as binding by one donor, the mean error was +6.9, with a standard deviation of 5.1. For the 8 with this case's charges, the mean error was +3.2, with a standard deviation of 1.3. Too few have this ion or this ligand to give an error for those.", "log₁₀ K of binding": {"ωB97M-V": 10.2, "PBE0-D3(BJ)": 11.8, "r²SCAN-D4": 11.6, "LC-ωPBE-D3(BJ)": 11.7, "CCSD(T)": 11.8}, "agreement": "The 5 methods agree in sign, and span 1.6, or 16% of ωB97M-V's value. They share the structures and the model of the water, whose errors aren't in that spread.", "in_another_continuum": {"ωB97M-V in C-PCM": 12.4}}], "free_energy's_parts_kJ_per_mol": {"ωB97M-V energy in a vacuum": -124.6, "ωB97M-V SMD solvation": 53.0, "B3LYP-D4 nuclear motion, with spin and symmetry": 13.3, "total with no outer waters": -58.3, "ωB97M-V change to the model with outer waters": 12.8, "total with 12 outer waters": -45.5}, "species": [{"species": "[Au(H₂O)₂]⁺", "spin": "singlet", "coordination_number": 2, "shape": "linear", "bonds_to_the_centre": [{"donor": "H₂O", "B3LYP-D4_lengths_Å": [2.071, 2.071], "ωB97M-V_bond_orders": [0.32, 0.32]}], "ωB97M-V_charges_e": {"Au": 0.61, "H₂O, on average": 0.2}, "most_positive_proton": {"on": "O", "ωB97M-V_charge_e": 0.456, "B3LYP-D4_bond_length_Å": 0.975}, "ωB97M-V_levels_eV": {"highest filled": -10.307, "lowest empty": 0.31}, "ωB97M-V_dipole_D": 3.7, "ωB97M-V_SMD_solvation_energy_kJ_per_mol": -307.2, "CCSD_T1_diagnostic": 0.0131, "B3LYP-D4_zero_point_energy_kJ_per_mol": 132.3, "B3LYP-D4_symmetric_stretch_of_the_bonds_to_the_centre_cm⁻¹": 413, "symmetry_number": 2, "searched": {"relaxations by the learned potential": 264, "constitutions ranked by DFT": 5, "forms that DFT began to relax": 6}, "its_clusters_with_outer_waters": [{"hydrogen_bonds_given_to_the_outer_waters": 4, "hydrogen_bonds_taken_from_them": 1, "ωB97M-V_charge_on_them_e": 0.39, "B3LYP-D4_bonds_to_the_centre_Å": {"H₂O": [2.047, 2.049]}, "ωB97M-V_chemical_potential_less_that_with_no_outer_waters_kJ_per_mol": -19.6}, {"hydrogen_bonds_given_to_the_outer_waters": 4, "hydrogen_bonds_taken_from_them": 0, "ωB97M-V_charge_on_them_e": 0.42, "B3LYP-D4_bonds_to_the_centre_Å": {"H₂O": [2.046, 2.055]}, "ωB97M-V_chemical_potential_less_that_with_no_outer_waters_kJ_per_mol": -24.2}, {"hydrogen_bonds_given_to_the_outer_waters": 4, "hydrogen_bonds_taken_from_them": 0, "ωB97M-V_charge_on_them_e": 0.4, "B3LYP-D4_bonds_to_the_centre_Å": {"H₂O": [2.044, 2.048]}, "ωB97M-V_chemical_potential_less_that_with_no_outer_waters_kJ_per_mol": -22.8}]}, {"species": "C₂H₃N₃", "spin": "singlet", "the_ligands'_movable_protons_are_on": {"ring N (like atom 1)": 1}, "most_positive_proton": {"on": "N", "ωB97M-V_charge_e": 0.378, "B3LYP-D4_bond_length_Å": 1.02}, "ωB97M-V_most_negative_donor's_charge_e": -0.51, "ωB97M-V_levels_eV": {"highest filled": -10.079, "lowest empty": 1.347}, "ωB97M-V_dipole_D": 4.02, "ωB97M-V_SMD_solvation_energy_kJ_per_mol": -46.5, "CCSD_T1_diagnostic": 0.0138, "B3LYP-D4_zero_point_energy_kJ_per_mol": 157.5, "symmetry_number": 1, "searched": {"relaxations by the learned potential": 132, "constitutions ranked by DFT": 2, "forms that DFT began to relax": 2}, "its_clusters_with_outer_waters": [{"hydrogen_bonds_given_to_the_outer_waters": 1, "hydrogen_bonds_taken_from_them": 3, "ωB97M-V_charge_on_them_e": -0.1, "ωB97M-V_chemical_potential_less_that_with_no_outer_waters_kJ_per_mol": 20.5}, {"hydrogen_bonds_given_to_the_outer_waters": 1, "hydrogen_bonds_taken_from_them": 3, "ωB97M-V_charge_on_them_e": -0.1, "ωB97M-V_chemical_potential_less_that_with_no_outer_waters_kJ_per_mol": 21.4}, {"hydrogen_bonds_given_to_the_outer_waters": 1, "hydrogen_bonds_taken_from_them": 2, "ωB97M-V_charge_on_them_e": -0.1, "ωB97M-V_chemical_potential_less_that_with_no_outer_waters_kJ_per_mol": 20.8}]}, {"species": "[Au(C₂H₃N₃)(H₂O)]⁺", "spin": "singlet", "coordination_number": 2, "shape": "linear", "opposite_each_other": ["H₂O and ring N (like atom 3) of C₂H₃N₃"], "bonds_to_the_centre": [{"donor": "ring N (like atom 3) of C₂H₃N₃", "B3LYP-D4_lengths_Å": [2.012], "ωB97M-V_bond_orders": [0.45]}, {"donor": "H₂O", "B3LYP-D4_lengths_Å": [2.084], "ωB97M-V_bond_orders": [0.28]}], "ωB97M-V_charges_e": {"Au": 0.55, "C₂H₃N₃": 0.27, "H₂O": 0.18}, "the_ligands'_movable_protons_are_on": {"ring N (like atom 1)": 1}, "most_positive_proton": {"on": "O", "ωB97M-V_charge_e": 0.454, "B3LYP-D4_bond_length_Å": 0.975}, "ωB97M-V_levels_eV": {"highest filled": -10.183, "lowest empty": 0.635}, "ωB97M-V_dipole_D": 5.3, "ωB97M-V_SMD_solvation_energy_kJ_per_mol": -269.9, "CCSD_T1_diagnostic": 0.0136, "B3LYP-D4_zero_point_energy_kJ_per_mol": 229.2, "symmetry_number": 1, "searched": {"relaxations by the learned potential": 176, "constitutions ranked by DFT": 13, "forms that DFT began to relax": 9}, "other_forms": [{"form": "[Au(C₂H₃N₃)(H₂O)]⁺", "spin": "singlet", "shape": "linear", "donors": {"ring N (like atom 1) of C₂H₃N₃": 1, "H₂O": 1}, "the_ligands'_movable_protons_are_on": {"ring N (like atom 3)": 1}, "free_energy_above_it_with_no_outer_waters_kJ_per_mol": {"ωB97M-V": 3.0, "PBE0-D3(BJ)": 3.3, "r²SCAN-D4": 1.7, "LC-ωPBE-D3(BJ)": 3.8}}], "B3LYP-D4_harmonic_wavenumbers_cm⁻¹": "68i 77 96 202 236 266 434 564 645 664 699 736 898 904 978 1033 1080 1166 1200 1294 1330 1431 1527 1580 1585 3287 3294 3573 3706 3774", "B3LYP-D4_atoms_Å": "Au 0.000 0.000 0.000; C 0.981 -2.875 0.232; N 0.040 -1.932 0.558; C -0.847 -2.576 1.325; N -0.438 -3.836 1.439; N 0.710 -4.047 0.760; H 1.850 -2.671 -0.390; H -1.744 -2.163 1.783; O 0.013 1.997 -0.597; H -0.237 2.611 0.117; H -0.890 -4.591 1.959; H -0.601 2.178 -1.332", "forms_compared_with_outer_waters": {"about": "Each is from its own search, and as DFT left it. Their free energies are by ωB97M-V and the learned potential's vibrations, and are unsure by about 10 kJ/mol. ", "forms": [{"form": "[Au(C₂H₃N₃)(H₂O)]⁺", "spin": "singlet", "shape": "linear", "donors": {"ring N (like atom 3) of C₂H₃N₃": 1, "H₂O": 1}, "the_ligands'_movable_protons_are_on": {"ring N (like atom 1)": 1}, "free_energy_kJ_per_mol": 0}, {"form": "[Au(C₂H₃N₃)(H₂O)]⁺", "spin": "singlet", "shape": "linear", "donors": {"ring N (like atom 1) of C₂H₃N₃": 1, "H₂O": 1}, "the_ligands'_movable_protons_are_on": {"ring N (like atom 3)": 1}, "free_energy_kJ_per_mol": 4}]}, "its_clusters_with_outer_waters": [{"hydrogen_bonds_given_to_the_outer_waters": 3, "hydrogen_bonds_taken_from_them": 1, "ωB97M-V_charge_on_them_e": 0.24, "B3LYP-D4_bonds_to_the_centre_Å": {"ring N (like atom 3) of C₂H₃N₃": [2.015], "H₂O": [2.056]}, "ωB97M-V_chemical_potential_less_that_with_no_outer_waters_kJ_per_mol": 2.5}], "the_first_cluster's_B3LYP-D4_atoms_Å": "Au 0.000 0.000 0.000; C -0.220 -3.033 0.228; N 0.208 -1.852 0.766; C 0.806 -2.194 1.918; N 0.735 -3.512 2.050; N 0.090 -4.056 0.995; H -0.752 -3.114 -0.717; H 1.275 -1.519 2.630; O -0.212 1.880 -0.807; H 0.678 2.354 -0.807; H 1.101 -4.126 2.844; H -0.848 2.430 -0.251; O 4.124 -6.153 3.583; H 4.587 -5.800 2.808; H 3.796 -7.041 3.303; O 0.387 -7.544 3.620; H 0.071 -7.363 2.705; H 1.235 -8.018 3.482; O 0.507 -9.750 -1.370; H 1.163 -9.236 -0.843; H 0.845 -9.734 -2.279; O 2.076 -8.160 0.298; H 1.292 -7.594 0.538; H 2.672 -7.580 -0.200; O 2.938 -8.537 2.865; H 2.716 -8.491 1.901; H 3.344 -9.406 3.006; O 2.182 2.969 -0.802; H 2.223 3.804 -0.312; H 2.703 2.323 -0.262; O -1.936 3.178 0.693; H -1.610 4.033 1.014; H -1.996 2.601 1.495; O 3.508 1.007 0.599; H 3.790 1.270 1.489; H 2.844 0.314 0.748; O 1.602 -5.090 4.033; H 1.097 -5.938 3.957; H 2.537 -5.366 3.877; O -2.080 1.384 2.773; H -1.671 1.683 3.601; H -1.524 0.641 2.484; O -1.704 -8.173 -0.879; H -0.956 -8.757 -1.158; H -1.935 -7.663 -1.670; O -0.179 -6.861 1.002; H -0.816 -7.212 0.334; H -0.157 -5.878 0.912"}], "run_times": ["a search by a learned potential (OrbMol-v2, with a cheap continuum), with single points by B3LYP-D4 in C-PCM water in PySCF, 3 runs (3 to 8 atoms): 18 to 58 s each on 8 vCPUs (AMD EPYC).", "relaxation of the likeliest forms by B3LYP-D4 in C-PCM water, in PySCF, 4 runs (3 to 10 atoms): 17 to 96 s each on 4 vCPUs (AMD EPYC).", "a search by a learned potential (OrbMol-v2, with a cheap continuum), with single points and forces by B3LYP-D4 in C-PCM water in PySCF, 2 runs (10 to 15 atoms): 76 to 231 s each on 8 vCPUs (AMD EPYC).", "vibrations by B3LYP-D4 in C-PCM water, in PySCF, 5 runs (3 to 12 atoms): 5 to 505 s each on 4 vCPUs (AMD EPYC, Intel Xeon).", "def2-TZVPD single points in PySCF, in four functionals in SMD water, and in ωB97M-V also in C-PCM and a vacuum, 7 runs (3 to 12 atoms): 11 to 453 s each on 4 vCPUs (AMD EPYC, Intel Xeon).", "a search for forms with more bound waters by a learned potential (OrbMol-v2, with a cheap continuum), with single points by B3LYP-D4 in C-PCM water in PySCF, 2 runs (10 to 15 atoms): 23 to 34 s each on 8 vCPUs (AMD EPYC, Intel Xeon).", "a search of outer waters by a learned potential (OrbMol-v2, with a cheap continuum), 8 runs (43 to 48 atoms): 537 to 769 s each on 32 vCPUs (AMD EPYC, Intel Xeon).", "relaxation with outer waters by B3LYP-D4 in C-PCM water, in PySCF, 8 runs (43 to 48 atoms): 338 to 1,281 s each on 16 vCPUs (AMD EPYC).", "vibrations with outer waters by B3LYP-D4 in C-PCM water, in PySCF, 8 runs (43 to 48 atoms): 1,163 to 1,652 s each on 32 vCPUs (AMD EPYC, Intel Xeon).", "def2-TZVPD single points in PySCF, in three functionals in SMD water, 3 runs (43 atoms): 1,108 to 1,358 s each on 8 vCPUs (AMD EPYC, Intel Xeon).", "def2-TZVPD single points in PySCF, in three functionals in SMD water, 5 runs (44 to 48 atoms): 509 to 1,034 s each on 16 vCPUs (AMD EPYC, Intel Xeon).", "relaxation of the likeliest forms by B3LYP-D4 in C-PCM water, in PySCF (15 atoms): 396 s on 8 vCPUs (Intel Xeon)."]}